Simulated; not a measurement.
{"property": "hyperfine couplings of a paramagnetic defect, as ESR and ENDOR would see them", "host": "wurtzite AlN", "formula": "AlN", "defect": "Hf on a site of Al next to a vacancy of Al", "symbol": "Hf_Al–v_Al", "charge": 1, "spin_S": "3/2", "method": "Every coupling is calculated by DFT, and not measured, in the plane-wave PAW program VASP 6.6.1 (a patched build), with the tensors as in Szász, Hornos, Marsman and Gali (Phys. Rev. B 88, 075202). Each is under its method's name: the screened hybrid HSE06; DD-PBE0, an unscreened hybrid with a share of 1/ε∞ = 0.236 of exact exchange (with ε∞ from r²SCAN in our DFT code); the meta-GGA r²SCAN; or the GGA PBEsol. With less exact exchange a trapped carrier tends to spread further. The cell has 160 sites, on r²SCAN's lattice from our DFT code, with the Γ point alone, a cutoff of 400 eV and the PAW files Al_GW, Hf_sv and N. The starting structure and the spin came from an earlier search over sites, shapes and spins, in r²SCAN and HSE06 in our DFT code. HSE06 relaxed it at that spin, aiming at forces under 0.05 eV/Å. Each method was then made self-consistent at that one structure and spin, from HSE06's orbitals. To show the one k-point's error, which is probably smaller in the hybrids, PBEsol was also run on a 2×2×2 Monkhorst–Pack mesh. The contact term includes VASP's perturbative term for the core's polarisation at N, which VASP finds with a GGA's potential in every method. It leaves out the frozen core's polarisation at Al and Hf. No quadrupole coupling is given for Hf, as the field gradient there depends too much on the PAW file or on spin–orbit coupling. No zero-field splitting is given, since this method can't give one for spins on heavier atoms or on separate anions. The calculation is scalar-relativistic, with no spin–orbit coupling, and so has no g shift and no orbital term. It has no vibrations either. Nuclear spins, moments and abundances are from EasySpin's table, after Stone (IAEA INDC(NDS)-0658 and 0650).", "lab_check": "For nuclei other than transition-metal guests' own, the method passed its check against 73 measured couplings of 45 centres: HSE06's median error in a coupling's size was 7%, with 65 within 30%. DD-PBE0's was 7%, r²SCAN's 10% and PBEsol's 19%. HSE06's median error in 16 measured quadrupole couplings' sizes was 8%, and 58 of 71 centres had the point group of their source's model. Signs weren't checked, and many of the measured values were read from abstracts or from others' tables. Another 8 measured centres have no finished calculation.", "known_error": "In tests in HSE06 on a few centres, the largest coupling of the atom with the most spin changed by up to 7% in a cell twice as large (5 centres, in SiC, AlN, Si₃N₄ and HfO₂), by up to 3% with a higher cutoff and finer grids (9 centres), and by under 1% when relaxed further (10). In the first two of those tests, weaker couplings changed by up to 11% and 6%. All of those were at the Γ point. For five more centres in smaller cells of InGaZnO₄, In₂O₃ and ZnO, three of them at a mean-value point, the higher cutoff and finer grids changed none by over 4%. In narrower gaps the spin reaches further, and the errors are larger: for Se⁺ in Si, in PBEsol, 512 sites on a mesh changed the nearest Si's coupling by about 20%, and a weaker one by over a factor of two. Each PAW file was tested on a few small radicals or free ions, against all-electron X2C in PySCF in the same functional, with the coupling's operator by our own code. Each isotope below has VASP's error in a for the worst test with s-like spin, and for the worst with pure p or d spin, whose a comes from polarisation alone, where there was such a test. Those errors are percentages of the all-electron HSE06 value, and a positive one lies on the side away from zero. With p or d spin, much of r²SCAN's and PBEsol's difference from HSE06 in a is this error in the core's treatment, so b and the atoms' spins compare the functionals more fairly. The field gradients weren't tested in that way. Quadrupole couplings of B, Zn, Ga, Ge and In may be somewhat off. Searching 61 defects again, with three times the random moves, found a lower state at 7 of their 183 stable charges (4%).", "definitions": "Couplings are for H = S·A·I, with the state's whole spin S, and include the sign of the isotope's magnetic moment. The isotropic part a is the contact term. The axial part b is half of the dipolar principal value of largest size, so an axial tensor has a + 2b along its axis and a − b across it. At g = 2, 28.0 MHz splits a line by 1 mT. Vzz is the electric field gradient's principal value of largest size, and η is |Vxx − Vyy|/|Vzz|. In the methods other than HSE06, b and Vzz are from the principal values whose axes lie nearest to HSE06's. An atom's spin is the net spin, in electrons, of all the space that is nearer to it than to any other atom, so a vacancy's is shared among its neighbours. The parts by angular momentum are those within its PAW sphere, which misses much of a diffuse orbital and can take in some of a neighbour's. Places are in Å from the defect's middle. They and the axes are in the Cartesian frame of the primitive cell below. A small v is a vacancy.", "notes": ["Another state, with Sz = 1/2, was relaxed too, and in HSE06 lies 0.02 eV above this one, which is too close to tell which is the ground state. That one has opposed spins, and so is a mixture of spin states, whose own energies usually lie further apart.", "The quadrupole coupling of Al may be somewhat too small, through its PAW file."], "structure_in_HSE06": {"in_words": "One Hf lies on a 4-fold site of Al, with 4 N at 1.96 to 2.07 Å. A 4-fold site of Al is empty, 2.95 Å from the Hf.", "atoms_as_element_x_y_z_spin": ["Hf 0.77 -0.44 1.18 -0.01", "N -0.89 0.52 0.77 0.15", "N 2.48 0.54 0.67 0.00", "N 0.77 -2.42 0.67 0.00", "N 0.79 -0.46 3.25 0.00", "N 1.01 -0.59 -1.77 0.81", "N -2.53 -0.58 -1.84 0.84", "N -0.77 2.49 -1.84 0.84"]}, "spin_on_all_atoms_by_element": {"HSE06": {"Al": 0.03, "Hf": -0.01, "N": 2.98}, "DD-PBE0": {"Al": 0.03, "Hf": -0.01, "N": 2.98}, "r²SCAN": {"Al": 0.01, "Hf": 0.0, "N": 2.99}, "PBEsol": {"Al": 0.07, "Hf": 0.0, "N": 2.93}, "PBEsol on the mesh": {"Al": 0.07, "Hf": 0.0, "N": 2.93}}, "isotopes": {"¹⁷⁷Hf": {"I": "7/2", "γ/2π_MHz/T": 1.728, "Q_barn": 3.37, "natural_abundance_percent": 18.6, "tests_on_radicals": {"with pure d spin": "none", "with s-like spin": {"all_electron_a_in_HSE06_MHz": 511, "VASP's_error_percent": {"HSE06": 10, "r²SCAN": 10, "PBEsol": 12}}, "VASP's_error_in_b_in_HSE06_percent": -7}}, "¹⁴N": {"I": "1", "γ/2π_MHz/T": 3.078, "Q_barn": 0.02044, "natural_abundance_percent": 99.632, "tests_on_radicals": {"with s-like spin": {"all_electron_a_in_HSE06_MHz": 127, "VASP's_error_percent": {"HSE06": 2, "r²SCAN": 13, "PBEsol": 5}}, "with pure p spin": {"all_electron_a_in_HSE06_MHz": 26.2, "VASP's_error_percent": {"HSE06": 6, "r²SCAN": 67, "PBEsol": 22}}, "VASP's_error_in_b_in_HSE06_percent": 3}}, "²⁷Al": {"I": "5/2", "γ/2π_MHz/T": 11.103, "Q_barn": 0.1466, "natural_abundance_percent": 100.0, "tests_on_radicals": {"with s-like spin": {"all_electron_a_in_HSE06_MHz": 640, "VASP's_error_percent": {"HSE06": -1, "r²SCAN": -5, "PBEsol": 0}}, "with pure p spin": {"all_electron_a_in_HSE06_MHz": -118, "VASP's_error_percent": {"HSE06": 4, "r²SCAN": 11, "PBEsol": -4}}, "VASP's_error_in_b_in_HSE06_percent": 0}}}, "about_the_shells": "No symmetry was imposed on the runs. The approximate point group has those of the crystal's operations that keep the nearby atoms within 0.07 Å (0.2 Å in a flexible network, if its bonds match), and the main spins and their couplings within 15%, in HSE06 or on a mesh if one was run. Spins and tensors are averaged over it, since the supercell and its k-point often have less symmetry than the defect. Where they split like nuclei by more than that, the group found is too low. A shell is the nuclei of one element that lie about as far from the defect's middle and whose principal values match within about 5% of the largest, by symmetry or by chance. Its values are their mean, and its place, neighbours and axis are those of one of them. Only the defect's own atoms, those with the most spin and the most strongly coupled are given, and none that lies nearly as close to the defect's image in the next cell. The values are for one frozen structure, whose spin can be gathered on fewer atoms than ESR finds. A real centre that hops or tunnels between like distortions shows their average, and one on another of the host's sites may differ.", "approximate_point_group": "Cs", "shells": [{"nucleus": "¹⁷⁷Hf", "count": 1, "role": "the defect's own", "place_Å": "0.77 -0.44 1.18", "from_the_nearest_atom_with_the_most_spin_Å": 4.47, "neighbours": "4 N at 1.96 to 2.07 Å", "spin_on_each_atom": {"HSE06": -0.006, "DD-PBE0": -0.006, "r²SCAN": -0.004, "PBEsol": 0.002, "PBEsol on the mesh": 0.002}, "spin_in_its_sphere_in_HSE06": {"d": -0.005}, "isotropic_a_MHz": {"HSE06": -2.56, "DD-PBE0": -2.56, "r²SCAN": -2.95, "PBEsol": -2.97, "PBEsol on the mesh": -2.83}, "axial_b_MHz": {"HSE06": 0.3, "DD-PBE0": 0.31, "r²SCAN": 0.44, "PBEsol": 0.7, "PBEsol on the mesh": 0.7}, "principal_values_in_HSE06_MHz": [-3.06, -2.68, -1.95], "axis_of_b_in_HSE06": "0.82 -0.48 -0.30"}, {"nucleus": "¹⁴N", "count": 2, "role": "the one with the most spin in HSE06", "place_Å": "-2.53 -0.58 -1.84", "neighbours": "3 Al at 1.87 to 1.89 Å", "spin_on_each_atom": {"HSE06": 0.838, "DD-PBE0": 0.835, "r²SCAN": 0.81, "PBEsol": 0.727, "PBEsol on the mesh": 0.73}, "spin_in_its_sphere_in_HSE06": {"s": 0.021, "p": 0.521}, "isotropic_a_MHz": {"HSE06": 9.46, "DD-PBE0": 9.27, "r²SCAN": 16.9, "PBEsol": 7.01, "PBEsol on the mesh": 7.06}, "core's_part_of_a_in_HSE06_MHz": -12.4, "axial_b_MHz": {"HSE06": 12.5, "DD-PBE0": 12.5, "r²SCAN": 12.3, "PBEsol": 10.7, "PBEsol on the mesh": 10.8}, "principal_values_in_HSE06_MHz": [34.5, -3.08, -3.03], "axis_of_b_in_HSE06": "0.81 0.47 0.35", "quadrupole_coupling_eQVzz/h_MHz": {"HSE06": 5.58, "DD-PBE0": 5.58, "r²SCAN": 5.39, "PBEsol": 4.72, "PBEsol on the mesh": 4.76}, "η_in_HSE06": 0.02}, {"nucleus": "¹⁴N", "count": 1, "place_Å": "1.01 -0.59 -1.77", "from_the_nearest_atom_with_the_most_spin_Å": 3.54, "neighbours": "3 Al at 1.89 to 1.94 Å", "spin_on_each_atom": {"HSE06": 0.812, "DD-PBE0": 0.809, "r²SCAN": 0.771, "PBEsol": 0.67, "PBEsol on the mesh": 0.678}, "spin_in_its_sphere_in_HSE06": {"s": 0.02, "p": 0.51}, "isotropic_a_MHz": {"HSE06": 9.69, "DD-PBE0": 9.47, "r²SCAN": 16.8, "PBEsol": 6.87, "PBEsol on the mesh": 7.02}, "core's_part_of_a_in_HSE06_MHz": -12.2, "axial_b_MHz": {"HSE06": 12.2, "DD-PBE0": 12.2, "r²SCAN": 11.8, "PBEsol": 9.89, "PBEsol on the mesh": 10.1}, "principal_values_in_HSE06_MHz": [34.1, -2.53, -2.47], "axis_of_b_in_HSE06": "0.82 -0.48 -0.31", "quadrupole_coupling_eQVzz/h_MHz": {"HSE06": 5.21, "DD-PBE0": 5.21, "r²SCAN": 4.92, "PBEsol": 4.08, "PBEsol on the mesh": 4.19}, "η_in_HSE06": 0.09}, {"nucleus": "¹⁴N", "count": 1, "place_Å": "-0.89 0.52 0.77", "from_the_nearest_atom_with_the_most_spin_Å": 3.27, "neighbours": "2 Al at 1.84 Å and 1 Hf at 1.96 Å", "spin_on_each_atom": {"HSE06": 0.15, "DD-PBE0": 0.152, "r²SCAN": 0.191, "PBEsol": 0.247, "PBEsol on the mesh": 0.245}, "spin_in_its_sphere_in_HSE06": {"s": 0.008, "p": 0.105}, "isotropic_a_MHz": {"HSE06": 5.77, "DD-PBE0": 5.72, "r²SCAN": 7.76, "PBEsol": 5.61, "PBEsol on the mesh": 5.65}, "core's_part_of_a_in_HSE06_MHz": -2.49, "axial_b_MHz": {"HSE06": 2.33, "DD-PBE0": 2.36, "r²SCAN": 2.93, "PBEsol": 3.55, "PBEsol on the mesh": 3.49}, "principal_values_in_HSE06_MHz": [10.4, 3.44, 3.43], "axis_of_b_in_HSE06": "0.02 -0.01 1.00", "quadrupole_coupling_eQVzz/h_MHz": {"HSE06": -1.57, "DD-PBE0": -1.58, "r²SCAN": -1.66, "PBEsol": -1.84, "PBEsol on the mesh": -1.83}, "η_in_HSE06": 0.86}, {"nucleus": "²⁷Al", "count": 2, "place_Å": "-2.37 3.16 -1.15", "from_the_nearest_atom_with_the_most_spin_Å": 1.88, "neighbours": "4 N at 1.87 to 1.88 Å", "spin_on_each_atom": {"HSE06": 0.0, "DD-PBE0": 0.0, "r²SCAN": -0.002, "PBEsol": 0.002, "PBEsol on the mesh": 0.002}, "spin_in_its_sphere_in_HSE06": {"s": -0.003, "p": -0.005, "d": 0.004}, "isotropic_a_MHz": {"HSE06": -9.72, "DD-PBE0": -9.67, "r²SCAN": -9.98, "PBEsol": -8.43, "PBEsol on the mesh": -8.02}, "axial_b_MHz": {"HSE06": 0.36, "DD-PBE0": 0.36, "r²SCAN": 0.28, "PBEsol": 0.34, "PBEsol on the mesh": 0.33}, "principal_values_in_HSE06_MHz": [-10.2, -9.98, -9.01], "axis_of_b_in_HSE06": "0.85 -0.26 -0.45", "quadrupole_coupling_eQVzz/h_MHz": {"HSE06": 2.97, "DD-PBE0": 2.97, "r²SCAN": 2.77, "PBEsol": 2.83, "PBEsol on the mesh": 2.78}, "η_in_HSE06": 0.78}, {"nucleus": "²⁷Al", "count": 2, "place_Å": "0.84 3.16 -1.15", "from_the_nearest_atom_with_the_most_spin_Å": 1.87, "neighbours": "4 N at 1.87 to 1.88 Å", "spin_on_each_atom": {"HSE06": 0.0, "DD-PBE0": 0.0, "r²SCAN": -0.002, "PBEsol": 0.002, "PBEsol on the mesh": 0.002}, "spin_in_its_sphere_in_HSE06": {"s": -0.003, "p": -0.005, "d": 0.004}, "isotropic_a_MHz": {"HSE06": -9.55, "DD-PBE0": -9.49, "r²SCAN": -9.83, "PBEsol": -8.16, "PBEsol on the mesh": -8.1}, "axial_b_MHz": {"HSE06": 0.39, "DD-PBE0": 0.39, "r²SCAN": 0.31, "PBEsol": 0.35, "PBEsol on the mesh": 0.35}, "principal_values_in_HSE06_MHz": [-10.0, -9.84, -8.78], "axis_of_b_in_HSE06": "0.87 0.20 0.45", "quadrupole_coupling_eQVzz/h_MHz": {"HSE06": -2.44, "DD-PBE0": -2.45, "r²SCAN": -2.42, "PBEsol": -2.61, "PBEsol on the mesh": -2.52}, "η_in_HSE06": 0.87}, {"nucleus": "²⁷Al", "count": 2, "place_Å": "0.78 -2.38 -1.21", "from_the_nearest_atom_with_the_most_spin_Å": 3.82, "neighbours": "4 N at 1.85 to 1.89 Å", "spin_on_each_atom": {"HSE06": 0.0, "DD-PBE0": 0.0, "r²SCAN": -0.002, "PBEsol": 0.002, "PBEsol on the mesh": 0.002}, "spin_in_its_sphere_in_HSE06": {"s": -0.003, "p": -0.004, "d": 0.004}, "isotropic_a_MHz": {"HSE06": -8.67, "DD-PBE0": -8.61, "r²SCAN": -8.76, "PBEsol": -7.2, "PBEsol on the mesh": -6.89}, "axial_b_MHz": {"HSE06": 0.49, "DD-PBE0": 0.49, "r²SCAN": 0.4, "PBEsol": 0.41, "PBEsol on the mesh": 0.41}, "principal_values_in_HSE06_MHz": [-9.26, -9.05, -7.7], "axis_of_b_in_HSE06": "0.17 0.93 -0.33", "quadrupole_coupling_eQVzz/h_MHz": {"HSE06": -5.93, "DD-PBE0": -5.93, "r²SCAN": -5.63, "PBEsol": -5.59, "PBEsol on the mesh": -5.53}, "η_in_HSE06": 0.34}, {"nucleus": "²⁷Al", "count": 2, "place_Å": "-2.32 -0.46 -3.72", "from_the_nearest_atom_with_the_most_spin_Å": 1.89, "neighbours": "4 N at 1.87 to 1.89 Å", "spin_on_each_atom": {"HSE06": 0.004, "DD-PBE0": 0.004, "r²SCAN": 0.001, "PBEsol": 0.005, "PBEsol on the mesh": 0.005}, "spin_in_its_sphere_in_HSE06": {"s": -0.003, "p": -0.004, "d": 0.005}, "isotropic_a_MHz": {"HSE06": -8.45, "DD-PBE0": -8.4, "r²SCAN": -8.8, "PBEsol": -7.31, "PBEsol on the mesh": -7.37}, "axial_b_MHz": {"HSE06": 0.47, "DD-PBE0": 0.47, "r²SCAN": 0.4, "PBEsol": 0.42, "PBEsol on the mesh": 0.42}, "principal_values_in_HSE06_MHz": [-9.01, -8.82, -7.51], "axis_of_b_in_HSE06": "-0.39 -0.23 0.89", "quadrupole_coupling_eQVzz/h_MHz": {"HSE06": 4.05, "DD-PBE0": 4.05, "r²SCAN": 3.78, "PBEsol": 3.59, "PBEsol on the mesh": 3.54}, "η_in_HSE06": 0.23}], "agreement_between_methods": {"about": "Each is against HSE06. The overlap is 1 − Σ|s − s′|/Σ(|s| + |s′|) over all atoms, and is 1 where their spins are the same. The counts and the mean are over the shells above that have a principal value of 5 MHz or more in HSE06, and the mean is of the changes' sizes, in the principal value whose axis lies nearest to that of HSE06's largest. DD-PBE0 has nearly HSE06's share of exact exchange in this host, so their agreement is little test.", "DD-PBE0": {"overlap_of_the_atoms'_spins": 1.0, "shells_with_the_same_sign_of_a": "7 of 7", "same_strongest_shell": true, "mean_change_in_the_largest_principal_value_percent": 1}, "r²SCAN": {"overlap_of_the_atoms'_spins": 0.96, "shells_with_the_same_sign_of_a": "7 of 7", "same_strongest_shell": true, "mean_change_in_the_largest_principal_value_percent": 11}, "PBEsol": {"overlap_of_the_atoms'_spins": 0.88, "shells_with_the_same_sign_of_a": "7 of 7", "same_strongest_shell": true, "mean_change_in_the_largest_principal_value_percent": 17}}, "host_crystal": {"space_group": "P6_3mc", "primitive_cell_Å": ["3.1071 0.0000 0.0000", "-1.5536 2.6908 0.0000", "0.0000 0.0000 4.9789"], "supercell_matrix": [[-4, 0, 0], [1, -2, 2], [2, 5, 0]], "nearest_image_Å": 12.4}, "run_times": ["a rough start in PBEsol or PBEsol+U, an HSE06 relaxation, and the couplings in HSE06 and then in the three other methods, and in PBEsol on a mesh, in VASP (159 atoms): 2,760 s on 16 vCPUs (Intel Xeon).", "a rough start in PBEsol or PBEsol+U and an HSE06 relaxation of the other state, in VASP (159 atoms): 1,109 s on 16 vCPUs (Intel Xeon)."]}